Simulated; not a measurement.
{"formula": "LaYSe3", "space_group": "Pmmn", "property": "effective masses", "method": {"name": "r²SCAN+rVV10 without spin–orbit coupling or phonons, as the bare bands' conductivity masses, averaged over each edge's carriers at 300 K", "program": "The DFT code and BoltzTraP2 26.3.1", "known_error": "In our tests against HSE06 with spin–orbit coupling, r²SCAN's mean masses were 8% off for the electrons of 12 semiconductors and 13% off for the holes of nine, which were mostly too light."}, "notes": ["A carrier's mass is the harmonic mean over directions.", "The distance to the next band is the least at one k-point, among the states within 0.1 eV of the edge."], "caution": "The crystal's structure or ground state is in some doubt; see the notes after the results.", "values": {"electron_mass_mₑ": 0.42, "electron_masses_by_direction_mₑ": {"along b": 0.34, "along a": 0.35, "along c": 0.76}, "electron_density_of_states_mass_mₑ": 0.44, "effective_density_of_conduction_states_at_300_K_per_cm3": 7.3e+18, "conduction_bottom_at": "Γ", "distance_to_the_next_conduction_band_eV": 0.74, "hole_mass_mₑ": 0.55, "hole_masses_by_direction_mₑ": {"along b": 0.2, "along a": 3.4, "along c": 5.9}, "hole_density_of_states_mass_mₑ": 2.2, "effective_density_of_valence_states_at_300_K_per_cm3": 8.2e+19, "valence_top_at": "Γ", "distance_to_the_next_valence_band_eV": 0.01}, "structure": {"origin_choice": 2, "cell": {"a": 4.176, "b": 7.03, "c": 9.131}, "sites": [["La", "2a", 0.25, 0.25, 0.1503], ["Y", "2b", 0.25, 0.75, 0.3992], ["Se", "2b", 0.25, 0.75, 0.0737], ["Se", "4e", 0.25, 0.5179, 0.6638]], "relaxed_in": "r²SCAN+rVV10", "starting_structure": "a calculated one from the Alexandria database"}, "ground_state": {"method": "r²SCAN+rVV10", "program": "dft", "energy_above_hull_meV_per_atom": 51, "magnetic_order": "none"}, "notes_on_the_results": {"notes": ["The remaining notes are on the crystal's structure and ground state.", "Another structure of this formula, one from Alexandria in space group Pnma, lies 49 meV per atom below the crystal.", "At its size, the gap in r²SCAN+rVV10 is typically 20 to 40% too narrow, by our tests, and can be under half the real one."]}, "run_times": {"this_property": ["r²SCAN+rVV10 single point with band energies, 6 runs (10 atoms, 96 k-points): from 8 s (bands at 45 k-points) to 19 s (bands at 320 k-points) on 16 vCPUs (AMD EPYC), summing to 88 s.", "r²SCAN+rVV10 single point with band energies (10 atoms, 96 k-points, bands at 1 k-point): 14 s on 4 vCPUs (AMD EPYC).", "BoltzTraP2, band interpolation and Boltzmann transport (10 atoms, 4 bands, 642 irreducible k-points): 19 s on 4 vCPUs (Intel Xeon).", "Together these used 26 vCPU-minutes."]}}